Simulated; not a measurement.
{"formula": "WB", "space_group": "I4_1/amd", "property": "the elastic constants, and the bulk, shear and Young's moduli", "method": {"name": "small strains, starting from the crystal as relaxed in PBE+D3", "program": "our DFT code", "run_in": "PBE+D3", "as_run": ["Our DFT code strained the relaxed crystal, in PBE+D3."], "in_general": "The cell is strained slightly along each independent direction, its atoms are relaxed, and the elastic constants are read from the stresses, in the ground state's own method and magnetic order. The moduli are Hill's means for a dense polycrystal at 0 K. They say how a perfect crystal gives at first, and nothing of when it yields or breaks. Our DFT code, VASP or ABINIT gives the forces and stresses, and our own scripts fit the constants to them. Outside our DFT code they also relax the atoms, and they correct VASP's stress for its cutoff."}, "notes": ["Our DFT code strained the relaxed crystal, in PBE+D3."], "values": {"bulk_modulus_in_GPa": 361, "shear_modulus_in_GPa": 219, "Young's_modulus_in_GPa": 546}, "structure": {"origin_choice": 2, "cell": {"a": 3.118, "c": 16.858}, "sites": [["W", "8e", 0, 0.25, 0.072], ["B", "8e", 0, 0.25, 0.2189]], "relaxed_in": "PBE+D3", "starting_structure": "a measured one from the Crystallography Open Database"}, "notes_on_the_results": {"notes": ["Elastic constants in GPa (atoms relaxed under strains of about 2%, x along a and y in the plane of a and b): C₁₁ = 590, C₁₂ = 246, C₁₃ = 241, C₃₃ = 611, C₄₄ = 243, C₆₆ = 273.", "A polycrystal, by Hill's mean: bulk modulus 361 GPa, shear modulus 219 GPa, Young's modulus 546 GPa, Poisson's ratio 0.25."]}, "run_times": {"this_calculation": ["Our DFT code, PBE+D3 relaxation in a fixed cell for the elastic constants, 4 runs (8 atoms, 22×22×22 k-mesh): from 65 s (4 steps) to 3.8 min (5 steps) on 16 vCPUs, summing to 9.5 min."]}}